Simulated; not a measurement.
{"material": "amorphous Si₇₅Al₁₆B₉ oxynitride with 55% N", "family": "silicate glasses and oxynitrides", "design": {"base": "Si", "second": "B", "second_percent": 9, "third": "Al", "third_percent": 16, "fourth": null, "fourth_percent": 0, "nitrogen": 55}, "nominal_atomic_percent": {"Al": 6.48, "B": 3.64, "N": 32.74, "O": 26.79, "Si": 30.36}, "method": "The learned potential PET-MAD-S 1.6 cooled 6 melts of about 100 atoms (starting temperature 3700 to 4300 K) at 100 to 120 K/ps, with its pressure corrected to DFT's, to 45% of their starting temperature, and then to 300 K in a few ps. r²SCAN+rVV10 then relaxed each glass's atoms and volume at 0 K. Springs kept the hot anions from pairing. So fast a quench leaves more disorder than a real glass has, and the composition may really crystallise or unmix. VASP then calculated the cells in r²SCAN+rVV10 at one k-point, without spin. A cell counts as relaxed if no force is over 0.15 eV/Å. A learned potential proposes how the ions follow a strain or a field, and directions in which it slides are pinned. That can leave one cell's modulus a fifth too high. The moduli are Voigt's averages, an upper bound. Neighbours are counted within 1.32 times the cation's usual distance to its three nearest anions, and their means are over the cations. The mean bond length averages each kind of bond's median. The formation energy is from the elements' crystals and molecules, whose runs had their own cutoff and k-meshes, with no correction. The electrons' responses are plain r²SCAN's. The spectrum is of independent electrons on a finer mesh, with the empty bands raised by HSE06's shift. Tauc's line is fitted where α is 30,000 to 200,000 per cm, and no gap is given where it ends well below the cells' lowest transitions. The index is at 633 nm, from ε∞ in a finite field, with that spectrum's dispersion.", "check_against_measurements": {"summary": "Against measurements on dense films and bulk glasses of oxides and oxynitrides, this method's mean error, and its root-mean-square error in a change, were: density 1% low and 5% (45 cases); Young's modulus 18% low and 21% (29 cases); index 1% high and 3% (34 cases); dielectric constant κ 3% low and 37% (76 cases); Tauc gap 13% low and 23% (31 cases, and 1 with no value). Over amorphous materials of all sorts, they were 1% high and 2% for 50 bond lengths, and 1% high and 13% for 53 coordination numbers. No formation energy or thermal conductivity was compared.", "properties": {"density": {"bar": "met", "least_change_taken_as_resolved": "12%"}, "Young's modulus": {"bar": "missed, with an error in a change of 21% (23% among films), against a bar of 11% and 64% for predicting no change", "least_change_taken_as_resolved": "26%"}, "refractive index": {"bar": "missed, with an error in a change of 4.1% among films, against a bar of 3.5% and 19% for predicting no change", "least_change_taken_as_resolved": "7%"}, "dielectric constant κ": {"bar": "missed, with an error in a change of 37% (45% among films), against a bar of 15% and 90% for predicting no change", "least_change_taken_as_resolved": "45%"}, "Tauc gap": {"bar": "missed, with an error in a change of 23%, against a bar of 9% and 39% for predicting no change", "least_change_taken_as_resolved": "26%"}, "mean bond length": {"bar": "missed, with an error in a change of 2.7% among films, against a bar of 2% and 22% for predicting no change", "least_change_taken_as_resolved": "4%"}, "mean coordination number": {"bar": "missed, with an error in a change of 13% (15% among films), against a bar of 10% and 69% for predicting no change", "least_change_taken_as_resolved": "17%"}}}, "density_g_per_cm3": {"mean": 2.732, "standard_error": 0.035, "cells": 6}, "youngs_modulus_gpa": {"mean": 162.211, "standard_error": 6.637, "cells": 6}, "refractive_index": {"mean": 1.793, "standard_error": 0.016, "cells": 4}, "static_dielectric_constant": {"mean": 6.812, "standard_error": 0.257, "cells": 4}, "tauc_gap_ev": {"mean": 4.987, "standard_error": 0.055, "cells": 4}, "mean_coordination": {"mean": 3.947, "standard_error": 0.014, "cells": 6}, "mean_bond_length_angstrom": {"mean": 1.707, "standard_error": 0.003, "cells": 6}, "formation_energy_ev_per_atom": {"mean": -1.827, "standard_error": 0.006, "cells": 6}, "reuss_lower_bound_on_youngs_modulus_gpa": 154.616, "neighbours": {"Al": {"N": {"number": 2.308, "median_distance_angstrom": 1.881}, "O": {"number": 1.897, "median_distance_angstrom": 1.823}}, "B": {"N": {"number": 2.091, "median_distance_angstrom": 1.461}, "O": {"number": 0.909, "median_distance_angstrom": 1.39}}, "N": {"Al": {"number": 0.457, "median_distance_angstrom": 1.881}, "B": {"number": 0.234, "median_distance_angstrom": 1.461}, "Si": {"number": 2.36, "median_distance_angstrom": 1.731}}, "O": {"Al": {"number": 0.457, "median_distance_angstrom": 1.823}, "B": {"number": 0.123, "median_distance_angstrom": 1.39}, "Si": {"number": 1.654, "median_distance_angstrom": 1.639}}, "Si": {"N": {"number": 2.541, "median_distance_angstrom": 1.731}, "O": {"number": 1.464, "median_distance_angstrom": 1.639}}}, "spectrum": {"note": "Near and below the gap it includes the defect states that so fast a quench leaves.", "photon_energy_ev": [4.0, 4.5, 5.0, 5.5, 6.0, 6.5, 7.0, 7.5, 8.0], "epsilon_2": [0.004, 0.014, 0.063, 0.131, 0.285, 0.57, 0.938, 1.349, 1.807]}, "notes_on_the_results": {"remarks": ["HSE06's highest filled and lowest empty levels at Γ, which may be a defect's, lie 3.50, 4.57, 4.70, 4.63 eV apart in the cells. It puts the six levels on each side of the gap 0.93 eV further apart, on average, than r²SCAN does.", "Tauc's line is fitted to the cells' mean r²SCAN spectrum of independent electrons, raised by that much, where α is 30,000 to 200,000 cm⁻¹. α first reaches 10,000 cm⁻¹ at 5.10 eV and 100,000 cm⁻¹ at 6.60 eV.", "The cells' own indices are 1.815, 1.825, 1.765, 1.766, and those cells' mean density is 2.731 g/cm³."]}, "run_times": ["melt and quench on the learned potential PET-MAD-S 1.6 (with VASP's single points, to correct its pressure), 6 runs (96 to 104 atoms): 4,432 to 6,061 s each on 4 vCPUs (AMD EPYC).", "r²SCAN+rVV10 relaxation in VASP, 6 runs (96 to 104 atoms): 182 to 518 s each on 16 vCPUs (AMD EPYC, Intel Xeon).", "r²SCAN response to a field in VASP, 4 runs (96 to 104 atoms): 599 to 796 s each on 16 vCPUs (AMD EPYC).", "r²SCAN+rVV10 force constants in VASP, 4 runs (96 to 104 atoms): 474 to 651 s each on 16 vCPUs (AMD EPYC).", "r²SCAN+rVV10 elastic constants in VASP, 6 runs (96 to 104 atoms): 591 to 1,126 s each on 16 vCPUs (AMD EPYC).", "HSE06 levels in VASP, 4 runs (96 to 104 atoms): 69 to 133 s each on 16 vCPUs (AMD EPYC, Intel Xeon).", "r²SCAN optical spectrum in VASP, 4 runs (96 to 104 atoms): 343 to 677 s each on 16 vCPUs (AMD EPYC)."]}